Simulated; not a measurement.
{"subject": "Segregation of Al to the coincidence interface of Rh(111) with N-terminated TiN(111)", "series": ["Guests at the coincidence interface of Rh(111) with N-terminated TiN(111), in which the guest changes", "Al at the interfaces of Rh (fcc), in which the other material or the faces that meet changes"], "method": "Plane-wave PAW r²SCAN, at a cutoff of 510 eV, with no spin–orbit coupling, zero-point energy or entropy. The periodic cell has 187 sites and one guest for every 1.00 nm² of the interface, 10.7 Å from its images. Its size is fixed, and its second interface, whose atoms are held, is 12.7 Å away across the Rh. The learned potential PET-MAD proposed forms at the interface from 27 starts. r²SCAN relaxed 7 of those forms, mostly the likeliest to be lowest. The perfect crystal, in a cell of 108 sites, was searched likewise. The starts had the guest both on sites and in holes, and an atom that it replaces goes to the perfect crystal. A guest beside a vacancy wasn't tried, and a large one may lie lower there. Nor was it tried on the sites of the TiN or inside that, where it may lie lower. Relaxations ran to 0.015 eV/Å, looser than the program's default, on 4 k-points with a Gaussian smearing of 0.25 eV. Each energy is a single point on 25 k-points, at a smearing of 0.15 eV, with a search for lower electronic states, extrapolated to no smearing. In those the program solves a few k-points and interpolates to the rest, which isn't its default, and the search's trials take a coarser mesh. The other cells' meshes are about as dense. The other methods are such single points on r²SCAN's lowest structures, scaled to their own volume of Rh: PBEsol (480 eV, lengths × 0.9943) and RPBE (480 eV, lengths × 1.0142). Neighbours are an element's atoms up to 1.25 times as far as its nearest. A segregation energy is a form's energy less that of the guest's lowest form in the perfect crystal, so a negative one means that the interface binds it. Whether the guest would dissolve or precipitate isn't tested.", "known_errors": "In our tests on 6 cases at interfaces, twice the area moved the lowest segregation energy by 0.04 eV on average (8% of the mean size, and at most 0.11 eV), and the change in the work of separation by 0.07 eV on average (8% of the mean size, and at most 0.18 eV). Harder searches on other potentials found a form over 0.05 eV lower, in the bulk or at the interface, in none of 20 random cases, and on the faces in 4 of 20. None of those tests had a compound wire or SiO2. ", "lab_check": "Too few measurements could be compared to pass or fail our segregation energies at interfaces. Against the only one, a loosely measured enthalpy at Al's interface with Al₂O₃, r²SCAN bound the guest too weakly, by 57% of the measured size.", "clean_interface": {"method": "r²SCAN", "surface_cells_of_wire_and_partner": [16, 13], "angle_between_their_shortest_lattice_vectors_deg": 13.9, "wire_strain_percent": 0, "partner_principal_strains_percent": [-0.4, -0.4], "wire_thickness_A": 12.7, "partner_thickness_A": 8.9, "wire_atoms_in_a_full_layer": 16, "wire_atoms_added_at_the_interface": 0, "wires_outer_layers": [{"atoms": 16, "spacing_from_the_partners_first_layer_A": 1.83}], "pairs_across_the_interface": {"Rh-N": {"shortest_A": 1.98, "within_2.56_A": {"pairs_per_nm2": 19.0, "mean_A": 2.12}}, "Rh-Ti": {"shortest_A": 2.86, "within_3.62_A": {"pairs_per_nm2": 33.0, "mean_A": 3.22}}}, "work_of_separation_J_m2": 2.13, "work_of_parting_one_layer_within_the_wire_J_m2": 4.41, "found_by": "learned potentials' searches over translations and the number of the wire's atoms, with the lowest forms relaxed in r²SCAN. The orientation and termination were chosen, and the interface was kept sharp."}, "in_the_perfect_crystal": [{"form": "in place of Rh", "r²SCAN": {"site_without_the_guest": {"neighbours": "12 Rh at a mean 2.69 Å", "Voronoi_volume_A3": 13.7}, "guest_to_neighbours_A": {"Rh": [2.68, 2.68, 2.68, 2.68, 2.68, 2.68, 2.68, 2.68, 2.68, 2.68, 2.68, 2.68]}, "guest_Voronoi_volume_A3": 13.6, "largest_move_of_the_host_A": 0.01, "guest_Bader_charge_e": 2.13, "guest_Hirshfeld_moment_muB": 0.0}, "PBEsol": {"guest_Hirshfeld_moment_muB": 0.0}, "RPBE": {"guest_Hirshfeld_moment_muB": 0.0}}], "at_the_interface": [{"form": "in place of Rh, 3.1 Å from the plane", "such_places_per_nm2": 1.0, "r²SCAN": {"site_without_the_guest": {"neighbours": "12 Rh at a mean 2.68 Å", "Voronoi_volume_A3": 13.6}, "guest_to_neighbours_A": {"Rh": [2.63, 2.63, 2.63, 2.65, 2.65, 2.65, 2.7, 2.7, 2.7, 2.71, 2.71, 2.71]}, "guest_Voronoi_volume_A3": 13.5, "largest_move_of_the_host_A": 0.02, "guest_Bader_charge_e": 2.15, "guest_Hirshfeld_moment_muB": 0.0, "segregation_energy_eV": -0.26}, "PBEsol": {"guest_Hirshfeld_moment_muB": 0.0}, "RPBE": {"guest_Hirshfeld_moment_muB": 0.0}}, {"form": "in place of Rh, 0.9 Å from the plane (the tightest site)", "such_places_per_nm2": 3.0, "r²SCAN": {"site_without_the_guest": {"neighbours": "2 N at a mean 2.25 Å, 9 Rh at a mean 2.70 Å and 1 Ti at a mean 2.87 Å", "Voronoi_volume_A3": 12.8}, "guest_to_neighbours_A": {"N": [2.12, 2.15], "Rh": [2.51, 2.52, 2.67, 2.69, 2.75, 2.79, 2.81, 2.84, 2.86], "Ti": [2.88, 3.49, 3.5]}, "guest_Voronoi_volume_A3": 12.4, "largest_move_of_the_host_A": 0.11, "guest_Bader_charge_e": 2.2, "guest_Hirshfeld_moment_muB": 0.0, "segregation_energy_eV": -0.19}}, {"form": "in place of Rh, 0.9 Å from the plane", "such_places_per_nm2": 3.0, "r²SCAN": {"site_without_the_guest": {"neighbours": "1 N at a mean 2.14 Å and 9 Rh at a mean 2.68 Å", "Voronoi_volume_A3": 13.0}, "guest_to_neighbours_A": {"N": [2.09], "Rh": [2.54, 2.62, 2.62, 2.65, 2.68, 2.69, 2.71, 2.73, 2.74]}, "guest_Voronoi_volume_A3": 12.6, "largest_move_of_the_host_A": 0.11, "guest_Bader_charge_e": 2.2, "guest_Hirshfeld_moment_muB": 0.0, "segregation_energy_eV": -0.18}}, {"form": "in place of Rh, 0.9 Å from the plane", "such_places_per_nm2": 3.0, "r²SCAN": {"site_without_the_guest": {"neighbours": "1 N at a mean 2.13 Å, 9 Rh at a mean 2.69 Å and 1 Ti at a mean 2.86 Å", "Voronoi_volume_A3": 12.9}, "guest_to_neighbours_A": {"N": [2.05, 2.53], "Rh": [2.55, 2.58, 2.62, 2.67, 2.71, 2.72, 2.78, 2.78, 2.83]}, "guest_Voronoi_volume_A3": 12.5, "largest_move_of_the_host_A": 0.11, "guest_Bader_charge_e": 2.19, "guest_Hirshfeld_moment_muB": 0.0, "segregation_energy_eV": -0.14}}, {"form": "in place of Rh, 3.1 Å from the plane (the roomiest site)", "such_places_per_nm2": 3.0, "r²SCAN": {"site_without_the_guest": {"neighbours": "12 Rh at a mean 2.69 Å", "Voronoi_volume_A3": 13.8}, "guest_to_neighbours_A": {"Rh": [2.6, 2.65, 2.66, 2.68, 2.68, 2.69, 2.69, 2.7, 2.7, 2.71, 2.72, 2.72]}, "guest_Voronoi_volume_A3": 13.6, "largest_move_of_the_host_A": 0.04, "guest_Bader_charge_e": 2.12, "guest_Hirshfeld_moment_muB": 0.0, "segregation_energy_eV": -0.11}}, {"form": "in place of Rh, 1.0 Å from the plane", "such_places_per_nm2": 1.0, "r²SCAN": {"site_without_the_guest": {"neighbours": "1 N at a mean 1.98 Å and 9 Rh at a mean 2.68 Å", "Voronoi_volume_A3": 12.9}, "guest_to_neighbours_A": {"N": [1.9]}, "guest_Voronoi_volume_A3": 12.8, "largest_move_of_the_host_A": 0.02, "guest_Bader_charge_e": 2.18, "guest_Hirshfeld_moment_muB": 0.0, "segregation_energy_eV": -0.06}}], "lowest_form": {"segregation_energy_eV": {"r²SCAN": -0.26, "PBEsol": -0.21, "RPBE": -0.21}, "agreement": "The methods agree on the sign. In r²SCAN, PBEsol and RPBE the interface binds the guest. They span 0.05 eV, or 19% of the largest."}, "cohesion": {"method": "The cell is parted between its two materials by 13 Å of vacuum, with a dipole correction, and relaxed. The change in the work of separation is the guest's energy on the faces less that in its lowest form at the interface (Rice and Wang's measure), so a positive one strengthens it and a negative one embrittles it. This is ideal brittle parting, with no plasticity, and it matters only as far as the guest gathers there. r²SCAN relaxed 3 of the potential's forms on the faces. The two materials stay joined at the cell's second interface.", "lab_check": "This sort missed its lab check, of the sign of a guest's effect on adhesion. With the guest in the lowest form that counted on either face, r²SCAN (in some cases r²SCAN+rVV10) had the right sign in 12 of 13 cases where it lowers a measured adhesion, and in 6 of 11 where it raises one (3 of 11 before we found values on oxides' faces unsound, and stopped counting them). With the guest kept on the wire's face those were 9 of 13 and 9 of 11. Most of the measurements are loose, and a bare face can be far more reactive than a real one.", "doubts": ["Some of these results are doubtful; see the notes after them."], "with_the_guest_on_the_face_of_the_wire": {"form": "in place of Rh, in the outermost plane of the face of Rh", "r²SCAN": {"site_without_the_guest": {"neighbours": "9 Rh at a mean 2.68 Å"}, "guest_to_neighbours_A": {"Rh": [2.65, 2.65, 2.65, 2.69, 2.69, 2.69, 2.69, 2.7, 2.7]}, "largest_move_of_the_host_A": 0.02, "guest_Bader_charge_e": 1.73, "guest_Hirshfeld_moment_muB": 0.01, "change_in_work_function_eV": -0.04, "segregation_energy_eV": -0.34}, "PBEsol": {"guest_Hirshfeld_moment_muB": 0.0}, "RPBE": {"guest_Hirshfeld_moment_muB": 0.0}, "change_in_work_of_separation_eV_per_guest": {"r²SCAN": -0.08, "PBEsol": -0.22, "RPBE": -0.04}, "at_this_coverage": {"r²SCAN": {"J_m2": -0.01, "percent_of_the_clean_work": -0.6}}, "agreement": "In r²SCAN and PBEsol it lowers the work of separation of the interface. In RPBE the value is within 0.05 eV of zero. They span 0.18 eV, or 82% of the largest."}, "with_the_guest_on_the_face_of_the_other_material": {"form": "added, 0.9 Å beyond the outermost plane of the face of TiN", "r²SCAN": {"guest_to_neighbours_A": {"N": [1.83, 1.83, 1.83]}, "largest_move_of_the_host_A": 0.25, "guest_Bader_charge_e": 2.29, "guest_Hirshfeld_moment_muB": 0.11, "change_in_work_function_eV": -1.44, "segregation_energy_eV": 0.0}, "PBEsol": {"guest_Hirshfeld_moment_muB": 0.0}, "RPBE": {"guest_Hirshfeld_moment_muB": 0.04}, "change_in_work_of_separation_eV_per_guest": {"r²SCAN": 0.27, "PBEsol": -0.28, "RPBE": 0.49}, "at_this_coverage": {"r²SCAN": {"J_m2": 0.04, "percent_of_the_clean_work": 2.0}}, "agreement": "The methods disagree on the sign. In PBEsol it lowers the work of this parting, which isn't the easiest. In r²SCAN and RPBE it raises the work of this parting, which isn't the easiest. They span 0.77 eV, or 157% of the largest."}, "notes_on_the_results": {"doubts": ["In r²SCAN, on the faces, the cell without the guest is magnetic, which may be an artefact."]}}, "structure": {"about": "The lowest form at the interface, relaxed in r²SCAN, in Å, from the guest outwards. The interface is normal to z.", "cell": [[10.749, 0.0, 0.0], [-5.375, 9.309, 0.0], [-5.375, 3.103, 21.653]], "atoms": "Al 0.00 0.00 0.00; Rh 1.31 -0.83 2.12; Rh 0.06 1.55 2.13; Rh -1.37 -0.72 2.12; Rh -1.33 2.29 -0.06; Rh -1.32 -2.30 -0.05; Rh 2.65 0.00 -0.06; Rh -2.70 -0.01 -0.06; Rh 1.34 2.34 -0.06; Rh 1.36 -2.33 -0.05; Rh 1.33 0.77 -2.23; Rh -1.34 0.77 -2.23; Rh 0.00 -1.55 -2.23; Rh 2.67 1.61 2.17; Rh -2.73 1.51 2.17; Rh 0.06 -3.12 2.18; Rh -0.01 3.09 -2.25; Rh 2.68 -1.54 -2.25; Rh -2.67 -1.55 -2.25; N -1.64 0.48 3.88; N 0.41 -1.66 3.88; N 1.24 1.18 3.88; Rh -1.26 3.82 2.11; Rh 3.94 -0.82 2.11; Rh -2.68 -3.01 2.11; Rh 3.99 2.35 -0.05; Rh -4.03 2.28 -0.05; Rh 0.04 -4.63 -0.05; Rh 4.03 -2.33 -0.07; Rh 2.69 3.09 -2.25; Rh -4.03 0.78 -2.25; Rh 1.34 -3.88 -2.25; Rh -2.69 3.09 -2.26; Rh 4.02 0.78 -2.26; Rh -1.33 -3.88 -2.26; Rh 1.41 3.95 2.11; Rh -4.13 -0.75 2.11; Rh 2.71 -3.20 2.11; Rh 0.00 1.55 -4.45; Rh 1.34 -0.77 -4.45; Rh -1.34 -0.78 -4.45; Ti -0.40 1.67 4.95; Ti -1.24 -1.18 4.95; Ti 1.64 -0.49 4.95; N -0.85 3.35 4.02; N -2.47 -2.41 4.02; N 3.33 -0.94 4.02; Rh -2.68 -4.62 -0.07; Rh 5.34 -0.01 -0.07; Rh -2.66 4.63 -0.07; Rh -2.69 1.55 -4.46; Rh 2.68 1.55 -4.46; Rh 0.00 -3.10 -4.46; Rh -3.97 3.77 2.11; N -3.67 2.63 3.90; Ti 2.47 2.34 4.95; Ti -3.26 0.97 4.95; Ti 0.79 -3.31 4.95; N -4.49 -0.26 4.02; N 2.02 4.02 4.02; Rh 5.38 -1.54 -2.26; Rh 4.02 -3.89 -2.26; N 2.47 -3.76 4.02; Rh 1.34 3.88 -4.44; Rh -4.03 -0.78 -4.44; Rh 2.69 -3.10 -4.44; Rh -1.34 3.88 -4.45; Rh -2.69 -3.10 -4.45; Rh 4.03 -0.78 -4.45; Rh -5.50 1.56 2.11; N 0.00 0.00 6.28; Rh 5.38 -3.10 2.08; Rh -5.38 3.10 -2.24; Rh 0.00 0.00 -6.62; Ti 0.39 4.52 4.94; Ti -4.11 -1.93 4.94; Ti 3.72 -2.59 4.94; Ti -2.50 3.87 4.90; N -2.06 2.14 6.27; N -0.82 -2.86 6.27; N 2.89 0.71 6.27; N 0.82 2.85 6.28; N -2.88 -0.71 6.28; N 2.06 -2.14 6.28; Rh 6.72 -2.32 -0.07; Rh 5.38 -4.66 -0.07; Rh -5.37 1.54 -4.44; Rh -4.03 3.88 -4.44; Rh 1.33 2.30 -6.65; Rh -2.66 -0.01 -6.65; Rh 1.33 -2.30 -6.65; Rh -1.36 2.33 -6.65; Rh 2.70 0.01 -6.65; Rh -1.34 -2.35 -6.65; N 5.38 -3.10 4.06; Rh 5.38 -3.10 -4.45; Ti -1.64 0.46 7.50; Ti 1.23 1.19 7.51; Ti 0.42 -1.66 7.50; Ti -5.37 3.10 4.81; Ti -6.15 0.23 4.90; N -6.63 1.86 3.90; Rh -6.66 3.98 2.11; Rh 6.73 -3.89 -2.26; Rh -4.03 2.33 -6.62; Rh 4.04 2.32 -6.62; Rh -0.01 -4.66 -6.62; N -4.96 1.44 6.24; Rh 4.04 -2.29 -6.65; N -1.24 5.01 6.30; N -3.72 -3.59 6.30; N 4.96 -1.43 6.30; Ti -0.85 3.32 7.48; Ti -2.45 -2.40 7.48; Ti 3.31 -0.93 7.48; N -5.82 4.82 3.90; Rh 2.67 -4.62 -6.63; Rh 5.41 0.00 -6.63; N -4.14 4.29 6.24; Ti -3.73 2.64 7.45; Ti -4.52 -0.22 7.47; N -0.41 1.66 8.72; N 1.65 -0.48 8.72; N -1.23 -1.19 8.72; Rh -6.72 3.88 -4.44; Rh -1.30 0.83 -8.84; Rh 1.37 0.71 -8.84; Rh -0.07 -1.55 -8.84; N -3.31 0.96 8.68; N 2.49 2.38 8.68; N 0.82 -3.35 8.68; Rh -0.06 3.13 -8.89; Rh -2.68 -1.62 -8.89; Rh 2.74 -1.52 -8.89; Rh -3.94 0.81 -8.81; Rh 2.67 3.00 -8.81; Rh 1.27 -3.82 -8.81; Ti 5.38 -3.11 7.48; Rh 5.34 -4.67 -6.65; Ti -2.92 5.50 7.48; Rh -2.71 3.20 -8.81; Rh 4.13 0.74 -8.81; Rh -1.42 -3.95 -8.81; Rh 6.75 -2.35 -6.65; N -4.13 -1.91 8.65; N 0.41 4.53 8.65; N 3.72 -2.62 8.65; N -2.49 3.81 8.67; N -7.02 3.57 6.24; Ti -6.60 1.91 7.45; Ti 0.00 0.00 10.14; Ti -7.48 5.21 4.90; Rh 3.98 -3.78 -8.81; Ti -2.11 2.13 10.00; Ti 2.91 0.76 10.00; Ti -0.79 -2.90 10.00; Ti 0.78 2.87 10.05; Ti -2.88 -0.77 10.05; Ti 2.10 -2.11 10.05; Rh 5.49 -1.56 -8.81; Ti -5.79 4.76 7.45; N -6.20 0.25 8.67; N -5.37 3.10 8.68; N -0.42 1.66 -10.58; N -1.23 -1.20 -10.58; N 1.65 -0.47 -10.58; Rh -5.37 3.10 -8.78; N -3.32 0.94 -10.71; N 2.48 2.40 -10.71; N 0.85 -3.35 -10.71; Ti -4.97 1.43 10.00; Ti -1.27 5.02 10.01; Rh 8.05 -4.69 -6.63; N 3.67 -2.63 -10.59; N 4.49 0.26 -10.72; Ti -5.76 -1.42 10.01; Ti -4.13 4.28 10.00; Rh 6.66 -3.98 -8.81; Ti -8.68 4.03 7.47; N 2.90 -5.56 -10.72; N -5.37 3.10 -10.76; N -7.43 5.24 8.67; N 6.64 -1.86 -10.59; Ti -7.02 3.59 10.00; N 5.82 -4.82 -10.59; N 8.74 -4.02 -10.72; Ti -9.09 5.70 10.01"}, "run_times": ["relaxations with the learned potential PET-MAD, which propose the guest's sites, 3 runs (108 to 187 atoms): 85 to 227 s each on 16 vCPUs (AMD EPYC, Intel Xeon).", "r²SCAN relaxation, 3 runs (108 to 109 atoms): 135 to 256 s each on 8 vCPUs (AMD EPYC).", "r²SCAN single point, with a search for lower electronic states, in the DFT code, 5 runs (108 to 187 atoms): 35 to 181 s each on one H200.", "r²SCAN single point, with a search for lower electronic states, in the DFT code, 5 runs (108 to 187 atoms): 406 to 2,289 s each on 16 vCPUs (AMD EPYC, Intel Xeon).", "PBEsol stresses of the perfect crystal, for its lattice, in the DFT code (1 atoms): 6 s on 16 vCPUs (AMD EPYC).", "PBEsol single point, with a search for lower electronic states, in the DFT code (108 atoms): 180 s on 16 vCPUs (AMD EPYC).", "PBEsol single point, with a search for lower electronic states, in the DFT code, 4 runs (108 to 188 atoms): 25 to 71 s each on one H100.", "RPBE stresses of the perfect crystal, for its lattice, in the DFT code (1 atoms): 5 s on 16 vCPUs (AMD EPYC).", "RPBE single point, with a search for lower electronic states, in the DFT code (108 atoms): 289 s on 16 vCPUs (AMD EPYC).", "RPBE single point, with a search for lower electronic states, in the DFT code, 4 runs (108 to 187 atoms): 24 to 92 s each on one H200.", "r²SCAN relaxation, 2 runs (187 atoms): 14 to 25 s each on one H200.", "r²SCAN relaxation, 12 runs (187 to 188 atoms): 207 to 1,186 s each on 16 vCPUs (AMD EPYC, Intel Xeon).", "r²SCAN single point, with a search for lower electronic states, in the DFT code, in which at least one calculation stopped for want of memory (187 atoms): 1,705 s on 16 vCPUs (AMD EPYC).", "PBEsol single point, with a search for lower electronic states, in the DFT code, 3 runs (187 atoms): 34 to 75 s each on one H200.", "r²SCAN single point, with a search for lower electronic states, in the DFT code, 3 runs (187 to 188 atoms): 89 to 168 s each on one H100.", "RPBE single point, with a search for lower electronic states, in the DFT code, 3 runs (187 to 188 atoms): 50 to 59 s each on one H100."]}